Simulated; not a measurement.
{"formula": "Cu4CrTe4", "space_group": "I-42m", "property": "orbital make-up of the electronic states", "method": {"name": "r²SCAN, with Löwdin's projections of the states", "program": "our DFT code", "known_error": "In our tests on 61 crystals, our DFT code and VASP agreed within 0.05 eV on a centre and 1 point on a share nine times in ten, but another choice of orbitals often changes a share by 10 to 60% of itself, and typically moves a centre by 0.1 eV, or by 0.3 for an early metal's d and 0.7 for a metal's p."}, "notes": ["Our DFT code projects the states on free atoms' orbitals, made orthogonal by Löwdin's method, and our own script averages over energy, so counts and shares are approximate.", "A shell's centre is the mean energy of the middle 80% of its filled states, over all its element's atoms, and its marks are the means around their 10% and 90% points. Its count includes its share of the bonds, so a formally empty shell has one too.", "Energies are from the Fermi level, and states are counted down to −12 eV, or −17 for Cr 3d, Te 5s and Te 5p. A shell may have gaps between its marks, so its centre is a mean and needn't be a level. Weight in a distant band can pull a mark far out, and the centre too.", "Densities of states are of both spins, and are converged to about 5%, except beside narrow peaks and in dips. Those at the Fermi level are averaged over about 0.1 eV, so beside a steep edge they take in its tail.", "The rest of the states lies in shells that aren't named, such as most elements' outer s, or in no orbital, as between the atoms. Most metals' empty p shells aren't projected on, so their neighbours' counts and shares take in part of that weight.", "These states are calculated without spin–orbit coupling, which would split Te 5p.", "The remaining notes are on the crystal's structure and ground state.", "r²SCAN can give a metal moments that are too large, or that the real one lacks, and can choose the wrong order."], "structure": {"cell": {"a": 5.91, "c": 12.052}, "sites": [["Cu", "4c", 0, 0.5, 0], ["Cu", "4e", 0, 0, 0.2324], ["Cr", "2a", 0, 0, 0], ["Te", "8i", 0.2372, 0.2372, 0.3738]], "relaxed_in": "r²SCAN", "starting_structure": "a calculated one from the Alexandria database"}, "values": {"filled_shells": {"Cu 3d": {"electrons_per_atom": 9.8, "centre_eV": -2.65, "lower_mark_eV": -3.8, "upper_mark_eV": -1.5}, "Cr 3d": {"electrons_per_atom": 5.0, "centre_eV": -1.85, "lower_mark_eV": -4.3, "upper_mark_eV": -0.4}, "Te 5s": {"electrons_per_atom": 1.8, "centre_eV": -11.65, "lower_mark_eV": -12.2, "upper_mark_eV": -7.7}, "Te 5p": {"electrons_per_atom": 4.6, "centre_eV": -3.23, "lower_mark_eV": -5.2, "upper_mark_eV": -0.7}}, "states_at_the_fermi_level_per_eV_per_atom": 0.42, "mean_states_per_eV_per_atom_in_ranges_from_the_fermi_level": {"−1.5 to 0 eV": 0.8, "−0.3 to 0 eV": 0.57, "0 to 0.3 eV": 0.41, "0 to 1.5 eV": 0.22}, "shares_at_the_fermi_level_percent": {"Te 5p": 47, "Cr 3d": 25, "Cu 3d": 21, "Te 5s": 1, "the rest": 6}, "states_at_the_fermi_level_per_eV_per_atom_of_its_element": {"Cu 3d": 0.2, "Cr 3d": 0.94, "Te 5s": 0.014, "Te 5p": 0.45}}, "ground_state": {"method": "r²SCAN", "program": "our DFT code", "energy_above_hull_meV_per_atom": 85, "magnetic_order": "ferromagnetic"}, "notes_on_the_results": {"notes": ["Within 1.5 eV of the Fermi level the density of states, per eV and atom and averaged over about 0.1 eV, is highest (1.11) at the lower end of that range. Within 1.5 eV of the Fermi level it is lowest (0.000) at the upper end of that range."]}, "run_times": {"this_property": ["Our DFT code, r²SCAN single point with density of states (9 atoms, 7×7×7 k-mesh, 13×13×13 k-mesh for the density of states, spin-polarised): 94 s on 16 vCPUs (AMD EPYC)."]}}